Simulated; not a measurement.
{"series": "Permittivity and gap: Ruddlesden–Popper Ca₃Zr₂O₇, as a (001) film under biaxial strain", "what_changes": "the strain", "about": "These values are gathered from the members' own records, and the series may have further members that aren't given here. A pair of members is compared in the methods that have both. The methods disagree on it if two put it in opposite orders, each by more than any stated margin, and it's otherwise too close to tell if one is within that margin. Signs are counted likewise. A percentage is null where the mean size is within the margin. Agreement between methods doesn't show that they're right.", "quantities": [{"quantity": "1000 over the static permittivity normal to the film", "methods_and_checks": ["DFT in VASP at 0 K, in small ordered cells, from structures that the learned potential PET-MAD proposed. Each functional has its own relaxations. A ferroelectric cell's permittivity is that of one frozen domain. So a dopant or strain that makes it more polar can lower it here, and yet raise it at room temperature, by bringing the Curie point nearer. No such permittivity has a check against measurements. Of the checks against measurements that bear on such cells, r²SCAN+rVV10 passed 2 and missed 1, as the members' records say."], "members": [{"member": "−2%", "note": "By formal charges, its ions' shifts give a polarisation in µC/cm² of 12.3 in r²SCAN+rVV10, 12.9 in PBEsol and 13.5 in the LDA.", "r²SCAN+rVV10": 37.5, "PBEsol": 33.0, "LDA": 31.1}, {"member": "0%", "note": "By formal charges, its ions' shifts give a polarisation in µC/cm² of 13.9 in r²SCAN+rVV10, 14.4 in PBEsol and 14.9 in the LDA.", "r²SCAN+rVV10": 46.0, "PBEsol": 42.3, "LDA": 42.6}, {"member": "+2%", "note": "By formal charges, its ions' shifts give a polarisation in µC/cm² of 15.6 in r²SCAN+rVV10, 16.1 in PBEsol and 16.4 in the LDA. Its own record lists a doubt.", "r²SCAN+rVV10": 50.8, "PBEsol": 46.9, "LDA": 48.3}], "agreement": {"margin": 0.5, "all methods": {"on_each_member's_sign": {"agree": 3, "disagree": 0}, "on_each_pair's_order": {"agree": 3, "disagree": 0}}, "PBEsol against r²SCAN+rVV10": {"on_each_member's_sign": {"agree": 3, "disagree": 0}, "on_each_pair's_order": {"agree": 3, "disagree": 0}, "mean_difference": -4.03, "mean_absolute_difference_as_percent_of_the_mean_size": 9.0, "mean_absolute_difference_in_changes_between_members_as_percent_of_their_mean_size": 6.0}, "LDA against r²SCAN+rVV10": {"on_each_member's_sign": {"agree": 3, "disagree": 0}, "on_each_pair's_order": {"agree": 3, "disagree": 0}, "mean_difference": -4.1, "mean_absolute_difference_as_percent_of_the_mean_size": 9.2, "mean_absolute_difference_in_changes_between_members_as_percent_of_their_mean_size": 29.3}}}, {"quantity": "1000 over the mean static permittivity", "methods_and_checks": ["DFT in VASP at 0 K, in small ordered cells, from structures that the learned potential PET-MAD proposed. Each functional has its own relaxations. A ferroelectric cell's permittivity is that of one frozen domain. So a dopant or strain that makes it more polar can lower it here, and yet raise it at room temperature, by bringing the Curie point nearer. No such permittivity has a check against measurements. Of the checks against measurements that bear on such cells, r²SCAN+rVV10 passed 2 and missed 1, as the members' records say."], "members": [{"member": "−2%", "note": "By formal charges, its ions' shifts give a polarisation in µC/cm² of 12.3 in r²SCAN+rVV10, 12.9 in PBEsol and 13.5 in the LDA.", "r²SCAN+rVV10": 39.3, "PBEsol": 35.4, "LDA": 35.8}, {"member": "0%", "note": "By formal charges, its ions' shifts give a polarisation in µC/cm² of 13.9 in r²SCAN+rVV10, 14.4 in PBEsol and 14.9 in the LDA.", "r²SCAN+rVV10": 40.1, "PBEsol": 36.8, "LDA": 39.5}, {"member": "+2%", "note": "By formal charges, its ions' shifts give a polarisation in µC/cm² of 15.6 in r²SCAN+rVV10, 16.1 in PBEsol and 16.4 in the LDA. Its own record lists a doubt.", "r²SCAN+rVV10": 35.1, "PBEsol": 31.7, "LDA": 35.8}], "agreement": {"margin": 0.5, "all methods": {"on_each_member's_sign": {"agree": 3, "disagree": 0}, "on_each_pair's_order": {"agree": 2, "disagree": 0, "too_close_to_tell": 1}}, "PBEsol against r²SCAN+rVV10": {"on_each_member's_sign": {"agree": 3, "disagree": 0}, "on_each_pair's_order": {"agree": 3, "disagree": 0}, "mean_difference": -3.53, "mean_absolute_difference_as_percent_of_the_mean_size": 9.3, "mean_absolute_difference_in_changes_between_members_as_percent_of_their_mean_size": 12.0}, "LDA against r²SCAN+rVV10": {"on_each_member's_sign": {"agree": 3, "disagree": 0}, "on_each_pair's_order": {"agree": 2, "disagree": 0, "too_close_to_tell": 1}, "mean_difference": -1.13, "mean_absolute_difference_as_percent_of_the_mean_size": 4.2, "mean_absolute_difference_in_changes_between_members_as_percent_of_their_mean_size": 84.0}}}, {"quantity": "the permittivity between fields of ±1 MV/cm normal to the film", "methods_and_checks": ["DFT in VASP at 0 K, in small ordered cells, from structures that the learned potential PET-MAD proposed. Each functional has its own relaxations. For such cells it has no check against measurements."], "members": [{"member": "−2%", "r²SCAN+rVV10": 26.7, "PBEsol": 30.3, "LDA": 31.9}, {"member": "0%", "r²SCAN+rVV10": 21.7, "PBEsol": 23.7, "LDA": 23.5}, {"member": "+2%", "note": "Its own record lists a doubt.", "r²SCAN+rVV10": 19.6, "PBEsol": 21.3, "LDA": 20.7}], "agreement": {"margin": 0.8, "all methods": {"on_each_member's_sign": {"agree": 3, "disagree": 0}, "on_each_pair's_order": {"agree": 3, "disagree": 0}}, "PBEsol against r²SCAN+rVV10": {"on_each_member's_sign": {"agree": 3, "disagree": 0}, "on_each_pair's_order": {"agree": 3, "disagree": 0}, "mean_difference": 2.43, "mean_absolute_difference_as_percent_of_the_mean_size": 10.7, "mean_absolute_difference_in_changes_between_members_as_percent_of_their_mean_size": 26.8}, "LDA against r²SCAN+rVV10": {"on_each_member's_sign": {"agree": 3, "disagree": 0}, "on_each_pair's_order": {"agree": 3, "disagree": 0}, "mean_difference": 2.7, "mean_absolute_difference_as_percent_of_the_mean_size": 11.9, "mean_absolute_difference_in_changes_between_members_as_percent_of_their_mean_size": 57.7}}}, {"quantity": "the gap, in eV", "methods_and_checks": ["DFT in VASP at 0 K, in small ordered cells, from structures that the learned potential PET-MAD proposed. Each functional has its own relaxations, but for the hybrids and any G₀W₀, which are on the r²SCAN+rVV10 structures. Of the checks against measurements that bear on such cells, HSE06 passed 1 and missed none, as the members' records say."], "members": [{"member": "−2%", "r²SCAN+rVV10": 4.66, "PBEsol": 4.1, "LDA": 4.11, "HSE06": 5.78, "dielectric-dependent hybrid": 6.32}, {"member": "0%", "r²SCAN+rVV10": 4.55, "PBEsol": 4.0, "LDA": 4.01, "HSE06": 5.67, "dielectric-dependent hybrid": 6.22}, {"member": "+2%", "note": "Its own record lists a doubt.", "r²SCAN+rVV10": 4.43, "PBEsol": 3.88, "LDA": 3.88, "HSE06": 5.55, "dielectric-dependent hybrid": 6.1}], "agreement": {"margin": 0.02, "all methods": {"on_each_member's_sign": {"agree": 3, "disagree": 0}, "on_each_pair's_order": {"agree": 3, "disagree": 0}}, "PBEsol against r²SCAN+rVV10": {"on_each_member's_sign": {"agree": 3, "disagree": 0}, "on_each_pair's_order": {"agree": 3, "disagree": 0}, "mean_difference": -0.553, "mean_absolute_difference_as_percent_of_the_mean_size": 12.2, "mean_absolute_difference_in_changes_between_members_as_percent_of_their_mean_size": 4.3}, "LDA against r²SCAN+rVV10": {"on_each_member's_sign": {"agree": 3, "disagree": 0}, "on_each_pair's_order": {"agree": 3, "disagree": 0}, "mean_difference": -0.547, "mean_absolute_difference_as_percent_of_the_mean_size": 12.0, "mean_absolute_difference_in_changes_between_members_as_percent_of_their_mean_size": 4.3}, "HSE06 against r²SCAN+rVV10": {"on_each_member's_sign": {"agree": 3, "disagree": 0}, "on_each_pair's_order": {"agree": 3, "disagree": 0}, "mean_difference": 1.12, "mean_absolute_difference_as_percent_of_the_mean_size": 24.6, "mean_absolute_difference_in_changes_between_members_as_percent_of_their_mean_size": 0.0}, "dielectric-dependent hybrid against r²SCAN+rVV10": {"on_each_member's_sign": {"agree": 3, "disagree": 0}, "on_each_pair's_order": {"agree": 3, "disagree": 0}, "mean_difference": 1.67, "mean_absolute_difference_as_percent_of_the_mean_size": 36.7, "mean_absolute_difference_in_changes_between_members_as_percent_of_their_mean_size": 4.3}}}]}